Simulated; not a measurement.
{"material": "amorphous Nb₀.₉Hf₀.₁O₂.₄₅ on Ge", "family": "amorphous insulators on silicon, germanium and other cubic channels", "design": {"channel": "Ge", "host": "Nb", "guest": "Hf", "share": 0.1, "nitrogen": 0}, "what": "one cell of amorphous Nb₀.₉Hf₀.₁O₂.₄₅", "formula": "Hf3Nb26O71", "method": "Quenched from the melt with the learned potential PET-MAD, which also gave the vibrations, and relaxed with its cell in r²SCAN (our DFT code). The gap with vibrations is from one snapshot, so its difference from the gap at rest is noisy. A gap is at Γ. It passes over one filled level for every 20 anions, and up to as many empty ones that are spread over fewer than ten atoms. The number of empty levels that are passed over is 1 in r²SCAN, 0 in HSE06, and in dielectric-dependent PBE0 0 at rest and 1 in the snapshot. So those four gaps may not all end on the same level. With no empty level passed over in each, and the same filled ones, the gaps would be 3.45, 4.49, 5.11 and 4.89 eV. Our DFT code is version 0.2.0, and VASP is version 6.6.1, in our patched build r10. PET-MAD gives forces in two ways, as the gradient of its energy and by a quicker direct prediction, which needn't agree with it. This cell was quenched with the gradient, and the glasses in the method's own check against measurements with the direct forces. The optical permittivity is from r²SCAN in VASP.", "check_against_measurements": {"summary": "This method failed its check, against internal photoemission from one group on 12 channels and photoemission from seven groups on silicon. Between channels, a change in the insulator's conduction edge over the channel's valence edge was 0.68 eV off (root mean square), where 0.5 was allowed and predicting no change gives 0.70. A change of insulator was 0.69 eV off for electrons, against 0.64, and 0.87 for holes, against 0.92. Without silica, both were about twice as far off as predicting no change. Against internal photoemission, the conduction edges of insulators other than silica lay 0.5 eV too low on silicon, on average, and 0.5 eV too high on germanium. Barriers for holes were 0.7 eV too high on average, and Al₂O₃'s and HfO₂'s on silicon 0.9 to 2.3 eV too high. Nine of the alloy channels weren't compared, SiGe among them. The channel's gap, which the barrier for electrons subtracts, is unchecked, as are the density, the permittivity and the bonds.", "properties": {}}, "caveats": ["By our own rule, a cell is partly crystallised if its cations' strongest Bragg peak is over half a perfect crystal's. Glassy ones have 0.15 to 0.4 of it, and some lie between.", "The hybrid's gaps of these glasses can miss those of real films by about 2 eV either way. Silica's is 9.9 eV against a measured 8.9 (Afanas'ev and Stesmans, 2000)."], "quench_ps": 13.8, "partly_crystallised": false, "density_g_cm3": 4.254, "optical_permittivity_zz": 4.281, "gap_ev": {"r2scan": 3.608, "hse06": 4.491, "dielectric_dependent_pbe0": 5.109, "dielectric_dependent_pbe0_with_vibrations": 5.098}, "cations": {"Hf": {"anions_around": 6.0, "median_bond_angstrom": 2.067}, "Nb": {"anions_around": 5.231, "median_bond_angstrom": 1.922}}, "largest_force_left_ev_angstrom": 0.06, "structure_from_learned_potential": {"lattice_angstrom": [[11.768, 0.0, 0.0], [0.0, 11.768, 0.0], [0.0, 0.0, 11.768]], "sites_fractional": [["O", 0.5114, 0.169, 0.7229], ["Nb", 0.1631, 0.5586, 0.5697], ["O", 0.7776, 0.4616, 0.3209], ["O", 0.783, 0.5111, 0.9157], ["Nb", 0.032, 0.3148, 0.3065], ["O", 0.1155, 0.7975, 0.2652], ["O", 0.3789, 0.4374, 0.3214], ["Nb", 0.8609, 0.1802, 0.117], ["O", 0.3506, 0.2128, 0.2866], ["O", 0.7873, 0.6917, 0.0423], ["Nb", 0.399, 0.3059, 0.9647], ["O", 0.3836, 0.1486, 0.9197], ["O", 0.9501, 0.9789, 0.8645], ["O", 0.7924, 0.0596, 0.047], ["O", 0.4132, 0.9604, 0.7038], ["Nb", 0.6396, 0.6703, 0.0925], ["Nb", 0.0682, 0.0572, 0.9366], ["Nb", 0.2386, 0.691, 0.2803], ["O", 0.7871, 0.8451, 0.8405], ["Nb", 0.3179, 0.3315, 0.4157], ["O", 0.1619, 0.2893, 0.389], ["O", 0.9093, 0.3151, 0.4083], ["O", 0.0971, 0.3607, 0.1513], ["Hf", 0.779, 0.0307, 0.8719], ["O", 0.9905, 0.3697, 0.8626], ["O", 0.3371, 0.9922, 0.1308], ["O", 0.2159, 0.5602, 0.1967], ["O", 0.5801, 0.7684, 0.2014], ["O", 0.1624, 0.4943, 0.746], ["O", 0.4697, 0.367, 0.8431], ["O", 0.7517, 0.3795, 0.7463], ["O", 0.511, 0.2849, 0.0779], ["Nb", 0.4255, 0.9256, 0.5418], ["O", 0.4135, 0.9836, 0.3825], ["O", 0.0099, 0.4807, 0.3123], ["O", 0.0161, 0.93, 0.4371], ["O", 0.5348, 0.4234, 0.6244], ["O", 0.8836, 0.6657, 0.7725], ["O", 0.8111, 0.1994, 0.8613], ["O", 0.5967, 0.5242, 0.1366], ["Nb", 0.7355, 0.3117, 0.3646], ["Nb", 0.1692, 0.6532, 0.8297], ["Hf", 0.4989, 0.4043, 0.1991], ["O", 0.8704, 0.8215, 0.6029], ["O", 0.2868, 0.7346, 0.8958], ["O", 0.6112, 0.0329, 0.877], ["O", 0.5843, 0.3288, 0.3229], ["O", 0.0554, 0.7545, 0.8442], ["Nb", 0.8967, 0.5315, 0.4138], ["Nb", 0.7579, 0.6614, 0.8725], ["O", 0.2676, 0.4402, 0.5296], ["O", 0.3612, 0.4327, 0.0857], ["O", 0.5622, 0.0237, 0.5437], ["O", 0.2853, 0.7657, 0.1257], ["O", 0.0114, 0.5337, 0.542], ["O", 0.8898, 0.6826, 0.3905], ["O", 0.7635, 0.2063, 0.251], ["Nb", 0.9258, 0.8247, 0.7486], ["Nb", 0.6795, 0.4828, 0.6563], ["O", 0.6616, 0.6133, 0.7426], ["O", 0.4119, 0.2553, 0.5196], ["O", 0.8918, 0.9035, 0.2657], ["Hf", 0.8482, 0.8516, 0.4285], ["O", 0.0611, 0.31, 0.6401], ["O", 0.2686, 0.8902, 0.531], ["O", 0.8216, 0.3214, 0.0523], ["O", 0.6863, 0.8081, 0.4082], ["Nb", 0.551, 0.7334, 0.3654], ["O", 0.9952, 0.1709, 0.0193], ["O", 0.1577, 0.1054, 0.5658], ["O", 0.1925, 0.6385, 0.4308], ["O", 0.7059, 0.2436, 0.5127], ["O", 0.0596, 0.9783, 0.1034], ["O", 0.4868, 0.788, 0.5203], ["Nb", 0.7042, 0.0882, 0.5615], ["O", 0.194, 0.6837, 0.6661], ["O", 0.5769, 0.5903, 0.3801], ["Nb", 0.3252, 0.0564, 0.2729], ["O", 0.4415, 0.9077, 0.9382], ["Nb", 0.1298, 0.3235, 0.7662], ["O", 0.291, 0.2915, 0.7225], ["O", 0.1199, 0.1632, 0.8331], ["O", 0.5958, 0.6899, 0.9454], ["O", 0.2354, 0.3419, 0.9491], ["O", 0.0563, 0.9107, 0.687], ["Nb", 0.125, 0.9634, 0.5538], ["Nb", 0.0435, 0.9387, 0.2527], ["Nb", 0.44, 0.2975, 0.6775], ["Nb", 0.4638, 0.0353, 0.8373], ["O", 0.1382, 0.5577, 0.9664], ["Nb", 0.1946, 0.4527, 0.0705], ["O", 0.7919, 0.0158, 0.4601], ["O", 0.9807, 0.1763, 0.237], ["O", 0.1997, 0.957, 0.936], ["O", 0.7675, 0.0475, 0.6981], ["O", 0.1769, 0.032, 0.3145], ["Nb", 0.3058, 0.8638, 0.0078], ["O", 0.7766, 0.5043, 0.5366], ["Nb", 0.8403, 0.3519, 0.8896], ["O", 0.3825, 0.7302, 0.3242]]}, "structure_after_r2scan": {"lattice_angstrom": [[12.281, -0.128, -0.089], [-0.128, 11.332, 0.213], [-0.089, 0.213, 11.47]], "sites_fractional": [["O", 0.5153, 0.1739, 0.7282], ["Nb", 0.1514, 0.5388, 0.5851], ["O", 0.7902, 0.4692, 0.2886], ["O", 0.7813, 0.4972, 0.9089], ["Nb", 0.035, 0.3152, 0.3111], ["O", 0.1297, 0.8051, 0.2907], ["O", 0.3938, 0.4487, 0.3321], ["Nb", 0.8722, 0.1698, 0.1246], ["O", 0.3582, 0.2318, 0.2796], ["O", 0.7692, 0.6702, 0.0453], ["Nb", 0.3791, 0.3003, 0.9529], ["O", 0.3762, 0.1355, 0.9092], ["O", 0.9388, 0.9718, 0.8655], ["O", 0.7994, 0.047, 0.0562], ["O", 0.4364, 0.9506, 0.7116], ["Nb", 0.6244, 0.6471, 0.0852], ["Nb", 0.0609, 0.0469, 0.9341], ["Nb", 0.2433, 0.6859, 0.293], ["O", 0.7812, 0.836, 0.8412], ["Nb", 0.3168, 0.3504, 0.4308], ["O", 0.1679, 0.3127, 0.3903], ["O", 0.9151, 0.3211, 0.4083], ["O", 0.0935, 0.3493, 0.1504], ["Hf", 0.7719, 0.0207, 0.88], ["O", 0.9955, 0.3716, 0.8422], ["O", 0.3243, 0.0064, 0.1274], ["O", 0.2198, 0.5502, 0.2047], ["O", 0.5732, 0.7461, 0.1976], ["O", 0.1836, 0.4999, 0.7633], ["O", 0.4588, 0.3791, 0.8421], ["O", 0.7605, 0.3746, 0.7327], ["O", 0.482, 0.2591, 0.0696], ["Nb", 0.4288, 0.9337, 0.5434], ["O", 0.4118, 0.9878, 0.3741], ["O", 0.0121, 0.4867, 0.2977], ["O", 0.0134, 0.9417, 0.442], ["O", 0.5394, 0.4149, 0.6179], ["O", 0.8852, 0.6635, 0.779], ["O", 0.8191, 0.1916, 0.8595], ["O", 0.5734, 0.4979, 0.1293], ["Nb", 0.7425, 0.3265, 0.3554], ["Nb", 0.1628, 0.6639, 0.8324], ["Hf", 0.478, 0.37, 0.2022], ["O", 0.8682, 0.8307, 0.6015], ["O", 0.2795, 0.7467, 0.8898], ["O", 0.6132, 0.0348, 0.9027], ["O", 0.5963, 0.3221, 0.3132], ["O", 0.0513, 0.7625, 0.8544], ["Nb", 0.905, 0.5374, 0.4009], ["Nb", 0.752, 0.655, 0.8684], ["O", 0.2921, 0.4497, 0.5519], ["O", 0.3486, 0.4203, 0.0817], ["O", 0.5582, 0.0378, 0.5327], ["O", 0.2694, 0.7666, 0.1273], ["O", 0.0053, 0.5423, 0.5344], ["O", 0.8876, 0.6944, 0.3823], ["O", 0.7784, 0.2095, 0.2527], ["Nb", 0.9246, 0.8258, 0.751], ["Nb", 0.6866, 0.4697, 0.6315], ["O", 0.6801, 0.6017, 0.7198], ["O", 0.3965, 0.2428, 0.5257], ["O", 0.9038, 0.9131, 0.2604], ["Hf", 0.8446, 0.8643, 0.4233], ["O", 0.1032, 0.3628, 0.6237], ["O", 0.2743, 0.9202, 0.5449], ["O", 0.8465, 0.3166, 0.051], ["O", 0.6862, 0.8167, 0.3997], ["Nb", 0.5546, 0.7327, 0.3711], ["O", 0.0, 0.1618, 0.0196], ["O", 0.1377, 0.1265, 0.5705], ["O", 0.1972, 0.6167, 0.4377], ["O", 0.7096, 0.2591, 0.516], ["O", 0.0738, 0.9707, 0.1036], ["O", 0.4855, 0.7925, 0.5197], ["Nb", 0.6983, 0.0964, 0.5592], ["O", 0.1575, 0.686, 0.6606], ["O", 0.5863, 0.5911, 0.4158], ["Nb", 0.3222, 0.0699, 0.2722], ["O", 0.4381, 0.9004, 0.9547], ["Nb", 0.1426, 0.3215, 0.7719], ["O", 0.2933, 0.2823, 0.7399], ["O", 0.104, 0.1608, 0.8189], ["O", 0.5952, 0.6726, 0.9273], ["O", 0.2192, 0.3357, 0.9446], ["O", 0.0538, 0.9163, 0.6874], ["Nb", 0.1255, 0.9766, 0.5555], ["Nb", 0.0523, 0.9449, 0.2616], ["Nb", 0.4382, 0.3003, 0.68], ["Nb", 0.4736, 0.0295, 0.8479], ["O", 0.1328, 0.5612, 0.9731], ["Nb", 0.1913, 0.4507, 0.0761], ["O", 0.7866, 0.0287, 0.4583], ["O", 0.9885, 0.1618, 0.2494], ["O", 0.1964, 0.9646, 0.9245], ["O", 0.7474, 0.0449, 0.7031], ["O", 0.1826, 0.0452, 0.3266], ["Nb", 0.297, 0.874, 0.0116], ["O", 0.7802, 0.4863, 0.505], ["Nb", 0.8533, 0.3482, 0.8808], ["O", 0.3842, 0.7228, 0.328]]}, "run_times": ["r²SCAN and HSE06 on the channel's crystal in our DFT code (8 atoms): 44 s on 16 vCPUs (Intel Xeon).", "melt and quench of the insulator on the channel with PET-MAD, 10 runs (228 atoms): 1,002 to 1,416 s each on 16 vCPUs (AMD EPYC).", "r²SCAN relaxation of the stack in our DFT code, 10 runs (228 atoms): 453 to 1,365 s each on 16 vCPUs (AMD EPYC, Intel Xeon).", "melt, quench and vibrations of the glass with PET-MAD, on its energy's gradient, 6 runs (100 atoms): 2,597 to 3,628 s each on 4 vCPUs (AMD EPYC, Intel Xeon).", "r²SCAN relaxation of the glass in our DFT code, 6 runs (100 atoms): 145 to 1,783 s each on 16 vCPUs (AMD EPYC, Intel Xeon).", "levels of the glass in our DFT code, once with HSE06 and twice with dielectric-dependent PBE0, 6 runs (100 atoms): 257 to 800 s each on 16 vCPUs (AMD EPYC, Intel Xeon)."]}